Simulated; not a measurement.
{"formula": "C10H10Cl4OTi2", "space_group": "P2_1/c", "property": "spin–orbit splittings at the band edges", "method": {"name": "r²SCAN with spin–orbit coupling", "program": "dft", "known_error": "In our tests on 11 semiconductors with no atom heavier than tellurium, r²SCAN's split-off energies were typically 5% under the measured ones (in Carrier and Wei, arXiv:cond-mat/0403409), while its gaps are usually too narrow, and its spin splittings have had only one test against measurement (Sakano et al., arXiv:1205.3005)."}, "notes": ["The bands, and so the gap, were made self-consistent with spin–orbit coupling, with no atom moved.", "The crystal has an inversion, which with time reversal keeps every level twofold, so no band's spins are split.", "Coordinates of k are in the reciprocal axes of the conventional cell.", "The remaining notes are on the crystal's structure and ground state.", "In a crystal of molecules, the gap in r²SCAN+rVV10 was typically 35 to 45% narrower than by G₀W₀ in our tests."], "structure": {"cell": {"a": 7.486, "b": 9.862, "c": 11.915, "beta": 126.6}, "sites": [["Ti", "4e", 0.1708, 0.138, 0.112], ["H", "4e", 0.0226, 0.174, 0.3738], ["H", "4e", 0.2264, 0.1245, 0.7968], ["H", "4e", 0.1732, 0.7491, 0.8548], ["H", "4e", 0.2991, 0.721, 0.6154], ["H", "4e", 0.3434, 0.0776, 0.6264], ["C", "4e", 0.0196, 0.1752, 0.4633], ["C", "4e", 0.0811, 0.7146, 0.8927], ["C", "4e", 0.1286, 0.148, 0.6866], ["C", "4e", 0.1495, 0.7292, 0.0309], ["C", "4e", 0.1907, 0.1238, 0.5978], ["O", "2a", 0, 0, 0], ["Cl", "4e", 0.3075, 0.0598, 0.3266], ["Cl", "4e", 0.4644, 0.3766, 0.6045]], "relaxed_in": "r²SCAN+rVV10", "starting_structure": "a measured one from the Crystallography Open Database"}, "values": {"r²SCAN_gap_without_the_coupling_eV": 2.45, "r²SCAN_gap_with_the_coupling_eV": 2.45, "valence_top_at": "zone-boundary point k = (0, 0.5, 0.5)", "conduction_bottom_at": "near k = (0, 0.42, 0)", "valence_spin_splitting_meV": 0, "valence_spin_splitting_coefficient_α_eV_Å": 0, "conduction_spin_splitting_meV": 0, "conduction_spin_splitting_coefficient_α_eV_Å": 0}, "ground_state": {"method": "r²SCAN+rVV10", "program": "dft", "energy_above_hull_meV_per_atom": 128, "magnetic_order": "none"}, "notes_on_the_results": {"notes": ["Without the coupling, neither edge is a threefold level that lies clear of the other bands, so no split-off energy is given.", "The remaining notes are on the crystal's structure and ground state.", "Its volume ends 5% smaller than in the measured structure from which it began. The calculation leaves out thermal and zero-point expansion."]}, "run_times": {"this_property": ["r²SCAN single point, 2 runs (54 atoms): 7 s (16 k-points) and 18 s (60 k-points) on 16 vCPUs.", "r²SCAN single point with band energies, 2 runs (54 atoms, 16 k-points): 10 s (bands at 30 k-points) and 17 s (bands at 61 k-points) on 16 vCPUs (AMD EPYC).", "r²SCAN+SOC single point with band energies (54 atoms, 16 k-points, with a search for the band edges over many further k-points): 34 s on 16 vCPUs (Intel Xeon).", "Together these used 23 vCPU-minutes."]}}